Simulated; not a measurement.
{"formula": "TlHgFeF6", "space_group": "P-31c", "property": "electric field gradients and quadrupole couplings", "method": {"name": "r²SCAN+U (U = 2.5 eV on Fe)", "program": "dft", "known_error": "These runs use the DFT code's usual PAW data, as the ground state did."}, "notes": ["The gradients are for atoms at rest. Vzz is the tensor's principal value of largest size. A coupling is the size of eQVzz/h, for the isotope's tabulated quadrupole moment Q (Stone, IAEA, INDC(NDS)-0833, 2021).", "Spin–orbit coupling is left out, which can move the gradients at and beside Tl and Hg. In our tests it moved some heavy elements' by next to nothing, and Bi's in Bi₂Se₃ by over half.", "We haven't compared a gradient at Tl and Hg with measurement, so the known error doesn't cover it.", "The gradients are those of the magnetic state, whose order, uneven filling of the orbitals or slight distortion can give a site a gradient or an asymmetry that the structure's symmetry forbids. Where it makes a site's atoms differ, the largest is given. An NQR line leaves out the hyperfine field of that order, which would split it.", "The remaining notes are on the crystal's structure and ground state.", "In our tests on five chlorides and bromides, the gap in r²SCAN with a U was up to 1.5 eV too narrow. We have tested no fluoride, whose gap may be several eV too narrow.", "r²SCAN+U can choose the wrong magnetic order, or give one to a crystal that really has none."], "values": {"sites": {"Tl": {"Vzz_1e21_V_per_m2": -1.54, "asymmetry": 0.01}, "Hg": {"Vzz_1e21_V_per_m2": 13.4, "asymmetry": 0.0, "Vzz_axis": "along c", "isotope": "201Hg", "quadrupole_coupling_size_MHz": 126, "highest_NQR_line_MHz": 62.9}, "Fe": {"Vzz_1e21_V_per_m2": 0.98, "asymmetry": 0.0}, "F": {"Vzz_1e21_V_per_m2": -6.46, "asymmetry": 0.77}}}, "structure": {"cell": {"a": 5.812, "c": 11.1}, "sites": [["Tl", "2b", 0, 0, 0], ["Hg", "2c", "1/3", "2/3", 0.25], ["Fe", "2d", "2/3", "1/3", 0.25], ["F", "12i", 0.046, 0.4016, 0.651]], "relaxed_in": "r²SCAN+U (U = 2.5 eV on Fe)", "starting_structure": "a calculated one from the Alexandria database"}, "ground_state": {"method": "r²SCAN+U", "program": "dft", "energy_above_hull_meV_per_atom": 46, "magnetic_order": "antiferromagnetic"}, "run_times": {"this_property": ["r²SCAN+U single point with electric field gradients (36 atoms, 96 k-points, spin-polarised): 2.0 min on 16 vCPUs (Intel Xeon)."]}}